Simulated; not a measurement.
{"formula": "YAl3(BO3)4", "space_group": "R32", "property": "relaxed structure and ground state", "method": {"name": "r²SCAN0", "program": "dft", "in_general": "The crystal is relaxed with density functional theory in a plane-wave PAW code, using r²SCAN0, a hybrid of r²SCAN with a quarter of exact exchange, with spin. DFT starts from a learned potential's guess (PET-MAD or PET-OMat) where that lies near the starting structure, and from the starting structure too where the guess goes far. A few collinear magnetic orders are tried wherever a moment survives, and the relaxation keeps the starting symmetry unless such an order lowers it. All this is at 0 K, for perfectly ordered crystals, without zero-point energy, spin–orbit coupling, a Hubbard U or long-range dispersion forces. Here r²SCAN relaxes each crystal first and searches its magnetic orders. r²SCAN0 then relaxes it again on a coarser k-mesh, and its energy is corrected to the usual mesh by the change that r²SCAN shows between the two. In HSE06, where we tested it, that leaves an error of about 2 meV per atom in an insulator, and up to 20 in a metal. Where both functionals give a crystal no moments and a gap of over 0.15 eV, and r²SCAN shows that the coarser mesh displaces its structure, that is corrected in the same way."}, "values": {"volume_Å3_per_atom": 8.84, "density_g_per_cm3": 3.81, "formation_energy_eV_per_atom": -3.149, "band_gap_eV": 8.62, "least_direct_gap_eV": 8.67, "magnetic_order": "none"}, "structure": {"cell": {"a": 9.233, "c": 7.184}, "sites": [["Y", "3a", 0, 0, 0], ["Al", "9d", 0.4438, 0, 0], ["B", "3b", 0, 0, 0.5], ["B", "9e", 0.5574, 0, 0.5], ["O", "9e", 0.1488, 0, 0.5], ["O", "9e", 0.409, 0, 0.5], ["O", "18f", 0.0336, 0.816, 0.1878]], "relaxed_in": "r²SCAN0", "starting_structure": "a calculated one from the Materials Project", "before_relaxation": {"space_group": "R32", "cell": {"a": 9.365, "c": 7.312}, "sites": [["Y", "3a", 0, 0, 0], ["Al", "9d", 0.4448, 0, 0], ["B", "3b", 0, 0, 0.5], ["B", "9e", 0.5565, 0, 0.5], ["O", "9e", 0.1486, 0, 0.5], ["O", "9e", 0.4082, 0, 0.5], ["O", "18f", 0.0324, 0.8159, 0.1882]]}}, "notes_on_the_results": {"notes": ["Relaxed YAl₃(BO₃)₄: space group R32, 20 atoms in the primitive cell, 8.84 Å³ per atom, 3.81 g/cm³", "Neighbours: Y has 6 O at 2.31 Å [distorted YO₆ trigonal prism; 6 more O at 3.04 Å]. Al has 6 O (2 at 1.85, 2 at 1.91 and 2 at 1.92 Å) [AlO₆ octahedron, angles 78 to 98°]. B1 and B2 have 3 O at 1.36 to 1.37 Å. O1 and O2 have 1 B at 1.37 Å and 2 Al at 1.91 to 1.92 Å. O3 has 1 B at 1.36 Å, 1 Al at 1.85 Å (B–O–Al 134°) and 1 Y at 2.31 Å. The shortest Al–Al distance is 2.98 Å and Y–Al 3.62 Å.", "Formation energy: −3.149 eV per atom, from hcp Y (space group P6_3/mmc, antiferromagnetic in the lowest state that our search found in r²SCAN0, unlike the real metal), fcc Al (space group Fm-3m), α-rhombohedral B (space group R-3m) and O₂ molecules.", "Magnetism: no moments.", "r²SCAN had relaxed the crystal to 8.99 Å³ per atom.", "Band gap (r²SCAN0): 8.62 eV, indirect, from the zone-boundary point k = (0.5, 0.5, 0) to a point near k = (0.03, 0, 0.56). The least direct gap is 8.67 eV, at a point near k = (0.25, 0, 0.54). On this structure r²SCAN's gap is 6.14 eV, from the zone-boundary point k = (0, 1, 0.5) to a point near k = (0.03, 0, 0.56), and its least direct gap is 6.20 eV. Here k is in the reciprocal axes of the conventional cell."]}, "run_times": {"this_calculation": ["r²SCAN single point, 4 runs (20 atoms): from 6 s (3×3×3 k-mesh) to 15 s (208 k-points) on 4 vCPUs (AMD EPYC), summing to 43 s.", "r²SCAN relaxation (20 atoms, 4×4×4 k-mesh, 6 steps): 11 s on 4 vCPUs (AMD EPYC).", "r²SCAN0 relaxation (20 atoms, 3×3×3 k-mesh, 6 steps): 61 s on 16 vCPUs (Intel Xeon).", "r²SCAN single point with band energies (20 atoms, 4×4×4 k-mesh, bands at 64 k-points): 5 s on 16 vCPUs (AMD EPYC).", "r²SCAN single point with band energies, 2 runs (20 atoms, 4×4×4 k-mesh): 7 s (bands at 12 k-points) and 11 s (bands at 46 k-points) on 4 vCPUs (AMD EPYC).", "r²SCAN0 single point with band energies (20 atoms, 28 k-points, bands at 4 k-points): 27 s on 16 vCPUs (Intel Xeon).", "Together these used 30 vCPU-minutes."]}}